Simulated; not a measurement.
{"formula": "Pd4PtAu", "space_group": "P4/mmm", "property": "magnetocrystalline anisotropy and orbital moments", "method": {"name": "r²SCAN with spin–orbit coupling, in the projected form, by second variation, summed by tetrahedra", "program": "dft", "known_error": "On 20 ferromagnetic metals in our tests, given their measured structures and orders, it had the measured easy direction for 16 and the anisotropy constant within a factor of two for 10, but another order can reverse its sign. r²SCAN has no unique form for spins that can tilt. On 60 random magnets with small cells, in the DFT code but with smearing, older PAW data and coarser k-meshes, the spin–orbit part in its multicollinear form, which we trust less, differed from the projected form's by a median of 21%, and had the other sign for 6. In the projected form, second variation came within 10% of self-consistent runs for 56 of the 58 of those that had both."}, "notes": ["The anisotropy field is 2K/M, the magnetic hardness is √(K/μ₀M²), and the bound on the energy product is for a coercivity as large as that field.", "With so heavy an element, second variation can be a third off a self-consistent result.", "The anisotropy is for 0 K, and includes the dipolar energy. We haven't tested the orbital moments against measurements.", "An element's sites are numbered as they come in the structure.", "The remaining notes are on the crystal's structure and ground state.", "The magnetic orders were compared without spin–orbit coupling, which is strong on Pt, and can change which is lowest."], "caution": "The crystal's structure or ground state is in some doubt; see the notes after the results.", "values": {"anisotropy_constant_MJ_per_m3": 4.34, "anisotropy_energy_meV_per_magnetic_atom": 0.84, "easy_axis": "c", "direction_is_clear_of_the_k_point_error": true, "anisotropy_field_T": 52, "magnetic_hardness_parameter": 11.2, "bound_on_the_energy_product_kJ_per_m3": 9, "spin_magnetisation_T": 0.21, "orbital_moments_μB": {"spins along c": {"Pd1": 0.033, "Pd2": 0.028, "Pt": 0.124, "Au": 0.004}, "spins along [110]": {"Pd1": 0.033, "Pd2": 0.007, "Pt": 0.188, "Au": 0.006}}}, "structure": {"cell": {"a": 2.788, "c": 11.898}, "sites": [["Pd", "2g", 0, 0, 0.3267], ["Pd", "2h", 0.5, 0.5, 0.1631], ["Pt", "1a", 0, 0, 0], ["Au", "1d", 0.5, 0.5, 0.5]], "relaxed_in": "r²SCAN", "starting_structure": "a calculated one from the Alexandria database"}, "ground_state": {"method": "r²SCAN", "program": "dft", "energy_above_hull_meV_per_atom": 18, "magnetic_order": "ferromagnetic", "kind_of_order_is_decided_in_this_method": false}, "notes_on_the_results": {"notes": ["Spin–orbit coupling is added to the collinear state by second variation. In r²SCAN the spin moments within atomic spheres are Pd1 0.24, Pd2 0.39, Pt 0.48 μB. The magnetic atoms are taken to be those of Pd2 and Pt.", "The easy axis is c. Spins at right angles to it, along [110], cost 0.84 meV per magnetic atom more, so K = 4.34 MJ/m³, to within about 0.43 from the k-points and how they are summed.", "In meV per magnetic atom, the energy along [110] less that along c is made of +0.67 from spin–orbit coupling in second variation with smearing, +0.17 from removing the smearing and +0.00 from the dipolar fields between the atoms (without a sample's shape). Half the change in each element's spin–orbit energy is Pd −0.26, Pt +0.86, Au −0.13. That splits what two elements cause together equally between them, and would add up to the first part if second order were exact.", "Orbital moments are means over a site's atoms, projected on orthogonalised (Löwdin) atomic orbitals, in second variation, and positive where parallel to the atom's spin.", "The dipolar part is summed over the spin density of the run without spin–orbit coupling. It leaves out each atom's field on itself, taking an atom to be all the points that lie nearest to it.", "In its projected form, r²SCAN sees the spin density only along the direction that is being tested, so a tilt of the spins away from that direction has no exchange field.", "The finest k-mesh has 10,800 points. The directions' energies are summed on it by tetrahedra, which have no smearing but converge more slowly with the k-mesh. The density, the spin and orbital moments and the elements' shares have a Gaussian smearing of 0.1 eV. The PAW data and the cutoff, of 627 eV, are the defaults of the DFT code.", "The remaining notes are on the crystal's structure and ground state.", "The magnetic order is undecided, since the lowest states are too close to rank with confidence. DFT often gives a metal weak moments that the real one lacks, so this one's may not be real."]}, "run_times": {"this_property": ["r²SCAN single point (6 atoms, 400 k-points, spin-polarised): 32 s on 4 vCPUs (Intel Xeon).", "NumPy and SciPy, dipolar sum over the spin density: 5 s on 4 vCPUs (Intel Xeon).", "r²SCAN single point with force-theorem magnetic anisotropy, continued from the converged state, 2 runs (6 atoms, 400 k-points, spin-polarised): 3.3 min (3,200-point k-mesh for the non-self-consistent bands) and 6.5 min (10,800-point k-mesh for the non-self-consistent bands) on 4 vCPUs (Intel Xeon).", "Together these used 42 vCPU-minutes."]}}